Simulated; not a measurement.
{"formula": "RbK2Cu2Cl7", "space_group": "I4/mmm", "property": "band gap", "method": {"name": "HSE06, without phonons or spin–orbit coupling", "program": "dft", "known_error": "In our tests on 44 magnetic insulators of 3d metals, HSE06 missed the measured gap, mostly an edge of absorption, by 0.7 eV on average, and was usually too wide."}, "notes": ["Coordinates of k are in the reciprocal axes of the conventional cell.", "The remaining notes are on the crystal's structure and ground state.", "Without a U, r²SCAN+rVV10 can turn an insulating oxide or halide with moments into a metal.", "r²SCAN+rVV10 can give a metal moments that are too large, or that the real one lacks, and can choose the wrong order."], "structure": {"cell": {"a": 4.822, "c": 24.634}, "sites": [["Rb", "2a", 0, 0, 0], ["K", "4e", 0, 0, 0.1808], ["Cu", "4e", 0, 0, 0.4021], ["Cl", "2b", 0, 0, 0.5], ["Cl", "4e", 0, 0, 0.3062], ["Cl", "8g", 0, 0.5, 0.0958]], "relaxed_in": "r²SCAN+rVV10", "starting_structure": "a calculated one from the Alexandria database"}, "values": {"band_gap_eV": 0.23, "gap_type": "indirect", "valence_top_at": "zone-boundary point k = (0.5, 0.5, 0)", "conduction_bottom_at": "Γ", "least_direct_gap_eV": 1.44, "least_direct_gap_at": "zone-boundary point k = (0.5, 0.5, 0.5)", "sizes_of_the_largest_moments_within_atomic_spheres_μB": {"Cu": 0.69}}, "ground_state": {"method": "r²SCAN+rVV10", "program": "dft", "energy_above_hull_meV_per_atom": 14, "band_gap_eV": 0.0, "magnetic_order": "antiferromagnetic"}, "run_times": {"this_property": ["HSE06 single point with band energies, 4 runs (12 atoms, 64 k-points, spin-polarised): from 63 s (bands at 2 k-points) to 2.1 min (bands at 5 k-points) on 16 vCPUs, summing to 5.3 min.", "HSE06 single point with band energies (12 atoms, 64 k-points, bands at 2 k-points, spin-polarised): 2.0 min on 32 vCPUs (Intel Xeon).", "PBEsol+U single point, 4 runs (12 atoms, 9 k-points, spin-polarised): 12 to 34 s each on 4 vCPUs (Intel Xeon), summing to 77 s.", "PBEsol+U search for the lowest filling of the orbitals (12 atoms, 9 k-points, spin-polarised, light settings): 1.8 min on 4 vCPUs (Intel Xeon).", "PBEsol+U single point, 3 runs (12 atoms, 9 k-points, spin-polarised): 9 to 12 s each on 4 vCPUs (Intel Xeon), summing to 32 s.", "Together these used 2.7 vCPU-hours."]}}